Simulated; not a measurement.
{"material": "amorphous Si₆₀Y₄₀ oxide", "family": "silicate glasses and oxynitrides", "design": {"base": "Si", "second": "Y", "second_percent": 40, "third": null, "third_percent": 0, "fourth": null, "fourth_percent": 0, "nitrogen": 0}, "nominal_atomic_percent": {"O": 64.29, "Si": 21.43, "Y": 14.29}, "method": "One cell of this glass, which learned potentials quenched from the melt and DFT then relaxed. One cell's values scatter about the glass's. Springs kept the hot anions from pairing. So fast a quench leaves more disorder than a real glass has, and the composition may really crystallise or unmix. VASP then calculated the cells in r²SCAN+rVV10 at one k-point, without spin. A cell counts as relaxed if no force is over 0.15 eV/Å. A learned potential proposes how the ions follow a strain or a field, and directions in which it slides are pinned. That can leave one cell's modulus a fifth too high. The moduli are Voigt's averages, an upper bound. Neighbours are counted within 1.32 times the cation's usual distance to its three nearest anions, and their means are over the cations. The mean bond length averages each kind of bond's median. The formation energy is from the elements' crystals and molecules, whose runs had their own cutoff and k-meshes, with no correction. The electrons' responses are plain r²SCAN's. The spectrum is of independent electrons on a finer mesh, with the empty bands raised by HSE06's shift. Tauc's line is fitted where α is 30,000 to 200,000 per cm, and no gap is given where it ends well below the cells' lowest transitions. The index is at 633 nm, from ε∞ in a finite field, with that spectrum's dispersion.", "check_against_measurements": {"summary": "Against measurements on dense films and bulk glasses of oxides and oxynitrides, this method's mean error, and its root-mean-square error in a change, were: density 1% low and 5% (45 cases); Young's modulus 18% low and 21% (29 cases); index 1% high and 3% (34 cases); dielectric constant κ 3% low and 37% (76 cases); Tauc gap 13% low and 23% (31 cases, and 1 with no value). Over amorphous materials of all sorts, they were 1% high and 2% for 50 bond lengths, and 1% high and 13% for 53 coordination numbers. No formation energy or thermal conductivity was compared.", "properties": {"density": {"bar": "met", "least_change_taken_as_resolved": "12%"}, "Young's modulus": {"bar": "missed, with an error in a change of 21% (23% among films), against a bar of 11% and 64% for predicting no change", "least_change_taken_as_resolved": "26%"}, "refractive index": {"bar": "missed, with an error in a change of 4.1% among films, against a bar of 3.5% and 19% for predicting no change", "least_change_taken_as_resolved": "7%"}, "dielectric constant κ": {"bar": "missed, with an error in a change of 37% (45% among films), against a bar of 15% and 90% for predicting no change", "least_change_taken_as_resolved": "45%"}, "Tauc gap": {"bar": "missed, with an error in a change of 23%, against a bar of 9% and 39% for predicting no change", "least_change_taken_as_resolved": "26%"}, "mean bond length": {"bar": "missed, with an error in a change of 2.7% among films, against a bar of 2% and 22% for predicting no change", "least_change_taken_as_resolved": "4%"}, "mean coordination number": {"bar": "missed, with an error in a change of 13% (15% among films), against a bar of 10% and 69% for predicting no change", "least_change_taken_as_resolved": "17%"}}}, "atoms_in_the_cell": {"O": 63, "Si": 21, "Y": 14}, "density_g_per_cm3": 3.462, "youngs_modulus_gpa": 82.622, "mean_coordination": 4.829, "mean_bond_length_angstrom": 1.961, "formation_energy_ev_per_atom": -3.315, "bulk_modulus_gpa": 55.739, "shear_modulus_gpa": 32.971, "failures": [], "structure_from_the_learned_potential": {"cubic_cell_side_angstrom": 11.136, "positions_angstrom": {"O": [[2.589, 6.921, 6.455], [6.478, 5.06, 1.068], [7.308, 0.95, 7.75], [6.599, 6.946, 5.305], [8.237, 10.192, 5.043], [3.271, 5.241, 8.158], [3.081, 3.048, 4.632], [5.779, 10.841, 0.757], [0.228, 4.543, 0.932], [7.67, 9.149, 0.201], [1.709, 9.307, 5.659], [4.442, 4.854, 5.671], [10.599, 4.878, 5.198], [9.809, 1.493, 8.696], [8.596, 7.641, 7.954], [9.557, 7.358, 4.799], [1.399, 0.08, 7.221], [10.505, 8.233, 9.699], [5.879, 10.752, 5.827], [10.13, 9.337, 3.235], [8.002, 6.257, 10.154], [2.599, 2.288, 8.798], [8.343, 3.382, 9.608], [9.24, 6.9, 2.206], [6.359, 0.396, 3.367], [4.868, 2.8, 10.266], [7.031, 5.613, 7.599], [10.741, 9.106, 7.235], [2.97, 0.273, 4.651], [0.274, 1.877, 0.009], [6.028, 7.479, 8.888], [9.168, 0.673, 3.38], [0.617, 5.53, 7.5], [1.249, 0.505, 2.751], [2.93, 0.843, 10.761], [4.357, 7.915, 4.811], [0.053, 2.926, 3.28], [2.328, 3.514, 11.014], [3.911, 5.825, 1.14], [1.752, 7.341, 8.954], [6.695, 2.169, 5.515], [8.963, 10.187, 8.702], [3.872, 0.311, 2.217], [1.461, 7.867, 0.359], [5.021, 4.336, 3.168], [6.375, 9.068, 3.65], [1.412, 9.855, 9.936], [2.621, 9.32, 2.762], [5.877, 2.153, 1.718], [9.751, 3.87, 7.353], [5.812, 6.858, 2.672], [2.729, 5.539, 3.606], [6.09, 10.095, 9.386], [10.775, 10.96, 5.303], [11.099, 3.702, 9.516], [4.645, 1.365, 7.104], [0.468, 7.006, 3.085], [4.264, 8.651, 10.522], [1.105, 3.128, 6.513], [7.781, 0.623, 10.368], [8.696, 3.044, 1.807], [8.108, 4.595, 4.099], [4.305, 8.896, 7.791]], "Si": [[0.975, 8.275, 10.012], [6.739, 10.388, 4.478], [3.341, 2.371, 10.274], [6.882, 10.397, 10.781], [8.428, 0.566, 8.83], [5.442, 0.656, 2.015], [0.543, 10.1, 6.386], [10.116, 7.686, 3.351], [2.038, 6.245, 7.801], [9.595, 10.53, 4.211], [2.618, 10.886, 3.173], [5.11, 8.806, 9.187], [0.686, 3.451, 10.97], [0.023, 4.334, 6.58], [5.786, 7.638, 4.119], [9.677, 8.765, 8.41], [5.201, 5.461, 1.964], [7.465, 6.662, 8.729], [3.76, 4.462, 4.25], [9.695, 3.2, 8.842], [6.171, 1.141, 6.587]], "Y": [[9.958, 4.684, 2.984], [4.879, 6.663, 6.83], [2.975, 9.874, 0.469], [1.237, 1.873, 4.643], [1.834, 5.997, 1.46], [2.207, 7.605, 4.429], [10.368, 1.58, 1.899], [3.567, 10.491, 6.514], [7.578, 7.127, 0.897], [3.383, 3.313, 7.025], [7.145, 2.816, 3.496], [1.075, 0.787, 9.314], [8.468, 5.801, 5.822], [6.865, 3.181, 11.121]]}}, "structure_relaxed_by_dft": {"cubic_cell_side_angstrom": 11.089, "positions_angstrom": {"O": [[2.615, 6.923, 6.446], [6.493, 5.066, 1.066], [7.251, 0.924, 7.716], [6.539, 6.795, 5.259], [8.2, 10.216, 5.119], [3.261, 5.195, 8.125], [3.048, 3.022, 4.578], [5.693, 10.804, 0.741], [0.175, 4.633, 0.862], [7.697, 9.193, 0.289], [1.64, 9.248, 5.581], [4.399, 4.821, 5.646], [10.621, 4.807, 5.073], [9.759, 1.519, 8.615], [8.544, 7.633, 7.931], [9.524, 7.339, 4.836], [1.436, 0.046, 7.21], [10.459, 8.218, 9.679], [5.821, 10.645, 5.821], [10.027, 9.36, 3.27], [8.065, 6.234, 10.142], [2.574, 2.34, 8.788], [8.25, 3.387, 9.477], [9.165, 6.908, 2.247], [6.296, 0.317, 3.362], [4.847, 2.828, 10.279], [7.044, 5.557, 7.582], [10.67, 9.093, 7.205], [2.895, 0.276, 4.647], [0.229, 1.924, 11.055], [6.025, 7.381, 8.931], [9.084, 0.795, 3.468], [0.624, 5.514, 7.401], [1.193, 0.42, 2.701], [2.897, 0.882, 10.737], [4.371, 7.996, 4.847], [0.081, 2.884, 3.098], [2.28, 3.554, 10.991], [3.904, 5.749, 1.061], [1.726, 7.281, 8.938], [6.589, 2.124, 5.493], [8.932, 10.171, 8.72], [3.82, 0.365, 2.23], [1.465, 7.882, 0.379], [5.0, 4.302, 3.129], [6.495, 8.952, 3.662], [1.437, 9.83, 9.873], [2.674, 9.258, 2.757], [5.908, 2.139, 1.75], [9.693, 3.881, 7.246], [5.697, 6.843, 2.654], [2.733, 5.523, 3.566], [6.104, 10.01, 9.363], [10.731, 10.991, 5.315], [11.01, 3.755, 9.431], [4.569, 1.281, 7.104], [0.465, 7.042, 3.071], [4.268, 8.589, 10.527], [1.088, 3.068, 6.483], [7.731, 0.668, 10.338], [8.688, 2.98, 1.694], [8.115, 4.49, 4.05], [4.314, 8.792, 7.792]], "Si": [[0.978, 8.259, 9.978], [6.715, 10.301, 4.491], [3.315, 2.415, 10.267], [6.854, 10.38, 10.762], [8.383, 0.595, 8.797], [5.395, 0.662, 2.019], [0.535, 10.074, 6.363], [10.063, 7.691, 3.38], [2.04, 6.213, 7.766], [9.529, 10.564, 4.256], [2.586, 10.822, 3.168], [5.115, 8.72, 9.19], [0.637, 3.502, 10.89], [0.04, 4.307, 6.493], [5.758, 7.587, 4.114], [9.626, 8.748, 8.392], [5.178, 5.42, 1.931], [7.478, 6.603, 8.72], [3.755, 4.424, 4.209], [9.623, 3.222, 8.746], [6.094, 1.09, 6.576]], "Y": [[9.92, 4.645, 2.862], [4.889, 6.591, 6.847], [2.984, 9.857, 0.479], [1.198, 1.894, 4.563], [1.853, 5.989, 1.417], [2.219, 7.553, 4.404], [10.314, 1.463, 1.821], [3.554, 10.324, 6.447], [7.55, 7.136, 0.903], [3.364, 3.251, 6.978], [7.274, 2.64, 3.496], [1.087, 0.81, 9.255], [8.436, 5.718, 5.768], [6.878, 3.183, 0.001]]}}, "run_times": ["melt and quench on the learned potential PET-MAD-S 1.6 (with VASP's single points, to correct its pressure), 6 runs (98 atoms): 3,330 to 7,693 s each on 4 vCPUs (AMD EPYC, Intel Xeon).", "r²SCAN+rVV10 relaxation in VASP, 6 runs (98 atoms): 235 to 2,274 s each on 16 vCPUs (AMD EPYC, Intel Xeon).", "r²SCAN response to a field in VASP, 4 runs (98 atoms): 1,045 to 2,505 s each on 16 vCPUs (AMD EPYC).", "r²SCAN+rVV10 force constants in VASP, 4 runs (98 atoms): 456 to 819 s each on 16 vCPUs (AMD EPYC, Intel Xeon).", "r²SCAN+rVV10 elastic constants in VASP, 5 runs (98 atoms): 808 to 1,265 s each on 16 vCPUs (AMD EPYC, Intel Xeon).", "HSE06 levels in VASP, 4 runs (98 atoms): 163 to 235 s each on 16 vCPUs (AMD EPYC, Intel Xeon).", "r²SCAN optical spectrum in VASP, 4 runs (98 atoms): 600 to 787 s each on 16 vCPUs (AMD EPYC).", "r²SCAN+rVV10 elastic constants in VASP, with no result: 1,399 s on 16 vCPUs (AMD EPYC)."]}